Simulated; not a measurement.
{"formula": "CaY2Au2", "space_group": "P4/mbm", "property": "relaxed structure and formation energy", "method": {"name": "r²SCAN", "program": "our DFT code", "known_error": "On alloys and other crystals with few anions or none in our tests, it missed measured formation enthalpies by 0.05 eV per atom and volumes by 1.5% on average. Its competing phases and elements may have used any of our builds. Put on one zero, their energies agreed within 0.13 meV per atom in nine of ten, but about one magnetic run in fifty ended in another state."}, "notes": ["A learned potential took the relaxation's first steps, and DFT finished it. No distortion of lower symmetry was looked for, except any that an order of spins or orbitals brings, so the crystal may be unstable against one.", "The values with spin–orbit coupling rest on a further run, with no atom moved. All the others leave it out. In our tests on six compounds, our DFT code and VASP differed by 0.01 eV per atom on average in the coupling's effect on the formation energy.", "The hull is built from a list of measured and predicted phases of these elements, in the same method. Most of those were relaxed by a learned potential and then loosely by DFT, which in a few left the potential's cell as it was.", "In our tests the cohesive energies of 22 transition metals missed by 0.4 eV per atom on average, and a compound carries its elements' errors in proportion.", "The states at the Fermi level are averaged over about 0.1 eV.", "The formation energy is relative to fcc Ca, hcp Y (ferromagnetic in r²SCAN, unlike the real metal; the moments lower that metal by about 40 meV per Y atom) and fcc Au.", "Our list of phases has no other structure of this formula, so none was compared."], "values": {"formation_energy_eV_per_atom": -0.75, "energy_above_hull_meV_per_atom": 40, "cohesive_energy_eV_per_atom": 4.18, "band_gap_eV": 0.0, "states_at_fermi_level_per_eV_per_atom": 0.97, "unenhanced_sommerfeld_coefficient_mJ_per_K2_per_mol_of_atoms": 2.29, "density_g_per_cm3": 7.87, "volume_Å3_per_atom": 25.81, "magnetic_order": "none", "formation_energy_with_spin_orbit_eV_per_atom": -0.784, "band_gap_with_spin_orbit_eV": 0.0, "states_at_fermi_level_with_spin_orbit_per_eV_per_atom": 0.9, "dimensions_of_bonding": 3, "is_polar": false, "nearest_neighbours_Å": {"Y–Au": 3.07, "Ca–Au": 3.18}, "neighbours": {"Ca": "4 Au at 3.18 Å, 8 Y at 3.65 Å and 2 Ca at 3.82 Å", "Y": "6 Au (2 at 3.07 and 4 at 3.08 Å), 1 Y at 3.60 Å and 4 Ca at 3.65 Å", "Au": "6 Y (2 at 3.07 and 4 at 3.08 Å), 2 Ca at 3.18 Å and 1 Au at 3.23 Å"}, "lowest_mixture_of_other_formulas": [{"formula": "YAu", "space_group": "Cmcm", "share_of_atoms": 0.48, "formation_energy_eV_per_atom": -0.957, "structure_is_from": "the Materials Project"}, {"formula": "Ca5Au2", "space_group": "C2/c", "share_of_atoms": 0.28, "formation_energy_eV_per_atom": -0.573, "structure_is_from": "the Materials Project"}, {"formula": "Y2Au", "space_group": "Pnma", "share_of_atoms": 0.24, "formation_energy_eV_per_atom": -0.709, "structure_is_from": "the Materials Project"}], "energy_above_that_mixture_meV_per_atom": 40}, "structure": {"cell": {"a": 8.224, "c": 3.817}, "sites": [["Ca", "2a", 0, 0, 0], ["Y", "4h", 0.1546, 0.6546, 0.5], ["Au", "4g", 0.3613, 0.8613, 0]], "relaxed_in": "r²SCAN", "before_relaxation": {"source": "a calculated one from the Alexandria database", "space_group": "P4/mbm", "cell": {"a": 8.269, "c": 3.831}, "sites": [["Ca", "2a", 0, 0, 0], ["Y", "4h", 0.1552, 0.6552, 0.5], ["Au", "4g", 0.362, 0.862, 0]]}}, "notes_on_the_results": {"notes": ["No lower state came from starting with parallel or opposed spins. The first, coarse run had moments, which died in the relaxation."]}, "run_times": {"relaxation_and_ground_state": ["The learned potential PET-MAD, first guess at the structure, which DFT may not use (10 atoms): 13 s on 4 vCPUs (AMD EPYC).", "Our DFT code, r²SCAN single point, 11 runs (10 atoms): from 9 s (126 k-points, light settings) to 42 s (126 k-points, spin-polarised, light settings) on 4 vCPUs (AMD EPYC), summing to 4.0 min.", "Our DFT code, r²SCAN single point, 6 runs (20 atoms, 72 k-points, spin-polarised, light settings): 16 to 32 s each on 16 vCPUs (AMD EPYC), summing to 2.4 min.", "Our DFT code, r²SCAN relaxation, 2 runs (10 atoms, 160 k-points, spin-polarised, 4 steps): 11 to 28 s each on 16 vCPUs (AMD EPYC).", "Our DFT code, r²SCAN single point with band energies (10 atoms, 160 k-points, bands at 109 k-points): 12 s on 16 vCPUs (AMD EPYC).", "Our DFT code, r²SCAN single point with density of states (10 atoms, 108 k-points, 864-point k-mesh for the density of states): 10 s on 16 vCPUs (AMD EPYC).", "Our DFT code, r²SCAN+SOC single point with density of states (10 atoms, 108 k-points, 864-point k-mesh for the density of states): 29 s on 16 vCPUs (AMD EPYC).", "Together these used 79 vCPU-minutes."]}}